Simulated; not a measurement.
{"title": "On ScF₃(100) at its sixfold site, one Sc atom takes 2 Cl in exchange for the surface's halide", "sort": "ligand exchange", "process": "A model of a step in thermal atomic layer etching. Materials and reagents are varied systematically, so this pair needn't be a known or workable etch.", "surface": "ScF₃(100) at its sixfold site. The reacting atom is one of the top Sc atoms, chosen for its bonds to F. It starts with 6 F as neighbours, of which 1 F is terminal.", "notation": "Each energy is that of its equation's right side less the left, so it's negative where energy is released. What isn't in square brackets is a gas.", "series": [{"series": "On fluorides and fluorinated surfaces, a metal atom takes 2 Cl in exchange for the surface's halide", "what_changes": "the surface", "here": "ScF₃(100) at its sixfold site"}, {"series": "On ScF₃(100) at its sixfold site, one Sc atom takes 2 of an anionic ligand in exchange for the surface's halide", "what_changes": "the ligand", "here": "Cl"}, {"series": "On ScF₃(100) at its sixfold site, one Sc atom takes one Cl after another", "what_changes": "their number", "here": 2}], "method": {"slab": "The slab was cut from the crystal, at r²SCAN+rVV10's lattice, as a stoichiometric and nonpolar one whose ending the learned potential PET-MAD chose. Both its sides were relaxed in r²SCAN+rVV10 before its lowest atoms were held. For this record DFT relaxed all but the 35 held atoms of the slab's 120 (Sc₃₀F₉₀), in a periodic cell of 12.72 by 12.72 Å at 90° (1.62 nm²) that is 32.5 Å high.", "dft": "Plane-wave PAW DFT in our DFT code, with a cutoff of 570 eV (around which the plane waves fade out), the Γ point alone, Gaussian smearing of 0.02 eV and a dipole correction. Each gas is one molecule in a box, at the same cutoff. Structures were converged on r²SCAN+rVV10's own forces, to 0.03 eV/Å unless a doubt says otherwise, by our optimiser, in which a learned potential only chooses the next point. Each energy is then a single point with a search for lower electronic states, magnetic ones included. The values in HSE06-D3(BJ), rev-vdW-DF2, RPBE and ωB97M-V are such single points on r²SCAN+rVV10's structures, and not those methods' own minima or saddles. RPBE has no dispersion term, so can put a state that dispersion binds, as it does a large adsorbed molecule, far too high.", "search": "Each changed surface was searched with the potential PET-MAD-S 1.6, learned from r²SCAN without spin, with D3(BJ) added, in 144 to 672 relaxations from random starts, short hot dynamics, ligands placed anew and hops of anions. Only forms in which every ligand is whole and bonded to the reacting atom, and no other metal atom has moved by over 1.6 Å, were counted. Those counts include a deeper search, from new starts and with more moves of anions, for the surface with 2 Cl on its Sc atom and 2 F fewer and the surface without its Sc atom and 3 F. The vacancy was also searched without the limit on moves, which gained 0.1 eV at most. Molecules' shapes and spins were searched with the learned potential OrbMol-v2. DFT relaxed the lowest one or few of each, and its own lowest is given. A lower form may exist.", "crystal": "The bulk crystal is ScF₃ in the space group Pm-3m, relaxed in r²SCAN+rVV10, with a 5×5×5 mesh of k-points."}, "known_errors": ["This sort missed our check against the temperatures at which chlorosilanes and TiCl₄ begin to etch fluoride powders, which tests only an order. Over 17 cases, the energy of an atom's whole removal from one flat face in r²SCAN+rVV10 put 28 of 38 like pairs (74%) in the measured order, where the mark was 75% and chance gives 50%. Those cases rest on seven slabs, and no other ligand or sort of surface was tested.", "A search with twice the effort and another seed led DFT to a form of one of the changed surfaces over 0.1 eV lower in 11 of 46 repeated cases (by up to 1.33 eV). Those repeats were made without any deeper search. On halides, slabs with 1.5 to 2.1 times the atoms changed 12 cases' energies by 0.076 eV on average (2.1% of their mean size), and by at most 0.22. VASP, on the same structures and where it found the same total moments, changed 26 cases' energies by 0.035 eV on average (1.3% of their mean size), and by at most 0.18. A finer k-mesh changed 24 cases' energies by 0.007 eV on average (0.2% of their mean size), and by at most 0.08.", "With two or more ligands on the atom, one search alone can miss a far lower form. ", "Molecules and crystals passed our check of the changes between like cases, against measured or tabulated enthalpies, which include the vibrations that these energies lack. r²SCAN+rVV10's mean errors, with their shares of the enthalpies' mean size, were 0.17 eV (5%) for 19 sublimations of halides, 0.10 eV (9%) for 13 gaseous dimers and adducts, 0.31 eV (33%) for 9 gas reactions that each exchange two to four F for Cl (half of it from InF₃ alone) and 0.33 eV (35%) for 4 reactions that form gaseous acetylacetonates. In the first two groups its values mostly lie above the enthalpies. On r²SCAN+rVV10's structures the four shares were 4, 8, 50 and 52% in HSE06-D3(BJ); 11, 10, 39 and 46% in rev-vdW-DF2; 43, 42, 41 and 53% in RPBE; 4, 5, 35 and 24% in ωB97M-V.", "Energies are electronic ones, extrapolated to no smearing, with no zero-point, thermal or entropy terms and no spin–orbit coupling. They hold for this slab and coverage, and the slab's size wasn't varied for this case.", "These are differences between minima. No barrier was calculated, nor any decomposition of the ligands, and each gas is the one written molecule, though some would condense or form larger ones."], "doubts": ["Some of these results are doubtful; see the notes after them."], "values": [{"quantity": "energy to take up the last ligand from its acid", "definition": "[the surface with 1 Cl on its Sc atom and 1 F fewer] + HCl → [the surface with 2 Cl on its Sc atom and 2 F fewer] + HF", "eV": {"r²SCAN+rVV10": 0.04, "HSE06-D3(BJ)": 0.08, "rev-vdW-DF2": 0.21, "RPBE": 0.61, "ωB97M-V": 0.03}, "agreement": "The 4 methods with dispersion agree on the sign, and span 0.18 eV. RPBE, without dispersion, has the same sign as r²SCAN+rVV10."}, {"quantity": "energy for the atom to leave with its ligands", "definition": "[the surface with 2 Cl on its Sc atom and 2 F fewer] → [the surface without its Sc atom and 3 F] + ScFCl₂", "eV": {"r²SCAN+rVV10": 4.73, "HSE06-D3(BJ)": 5.09, "rev-vdW-DF2": 4.34, "RPBE": 3.57, "ωB97M-V": 4.82}, "agreement": "The 4 methods with dispersion agree on the sign, and span 0.75 eV, or 16% of r²SCAN+rVV10's value. RPBE, without dispersion, has the same sign as r²SCAN+rVV10."}, {"quantity": "energy for the atom to leave as its plain halide", "definition": "[the starting surface] → [the surface without its Sc atom and 3 F] + ScF₃", "eV": {"r²SCAN+rVV10": 4.58, "HSE06-D3(BJ)": 5.08, "rev-vdW-DF2": 4.35, "RPBE": 4.2, "ωB97M-V": 4.59}, "agreement": "The 4 methods with dispersion agree on the sign, and span 0.73 eV, or 16% of r²SCAN+rVV10's value. RPBE, without dispersion, has the same sign as r²SCAN+rVV10."}, {"quantity": "energy of the whole removal from this site", "definition": "[the starting surface] + 2 HCl → [the surface without its Sc atom and 3 F] + ScFCl₂ + 2 HF", "eV": {"r²SCAN+rVV10": 4.81, "HSE06-D3(BJ)": 5.21, "rev-vdW-DF2": 4.68, "RPBE": 4.51, "ωB97M-V": 4.83}, "agreement": "The 4 methods with dispersion agree on the sign, and span 0.53 eV, or 11% of r²SCAN+rVV10's value. RPBE, without dispersion, has the same sign as r²SCAN+rVV10."}, {"quantity": "energy of the whole removal from the bulk crystal", "definition": "[one Sc atom's share of the bulk crystal] + 2 HCl → ScFCl₂ + 2 HF", "eV": {"r²SCAN+rVV10": 4.0, "HSE06-D3(BJ)": 3.83, "rev-vdW-DF2": 3.6, "RPBE": 2.79, "ωB97M-V": 4.03}, "agreement": "The 4 methods with dispersion agree on the sign, and span 0.43 eV, or 11% of r²SCAN+rVV10's value. RPBE, without dispersion, has the same sign as r²SCAN+rVV10."}, {"quantity": "energy to take up the last ligand from another reagent", "definition": "[the surface with 1 Cl on its Sc atom and 1 F fewer] + SiCl₄ → [the surface with 2 Cl on its Sc atom and 2 F fewer] + SiFCl₃", "eV": {"r²SCAN+rVV10": -0.51, "HSE06-D3(BJ)": -0.36, "rev-vdW-DF2": -0.27, "RPBE": 0.15, "ωB97M-V": -0.49}, "agreement": "The 4 methods with dispersion agree on the sign, and span 0.24 eV, or 47% of r²SCAN+rVV10's value. RPBE, without dispersion, has the opposite sign to r²SCAN+rVV10."}, {"quantity": "energy of the whole removal from this site by that reagent", "definition": "[the starting surface] + 2 SiCl₄ → [the surface without its Sc atom and 3 F] + ScFCl₂ + 2 SiFCl₃", "eV": {"r²SCAN+rVV10": 3.72, "HSE06-D3(BJ)": 4.34, "rev-vdW-DF2": 3.72, "RPBE": 3.58, "ωB97M-V": 3.79}, "agreement": "The 4 methods with dispersion agree on the sign, and span 0.62 eV, or 17% of r²SCAN+rVV10's value. RPBE, without dispersion, has the same sign as r²SCAN+rVV10."}], "states": {"about": "All of these are r²SCAN+rVV10's, unless a key names another method. An atom's number is its place in the cell, and a bonded neighbour is any atom within about 1.3 times the sum of the covalent radii. A slab's gap and edges are those of the whole thin slab at its k-points, surface states and underside included, so they aren't the material's own. Where a molecule has no bound empty level, its LUMO is a state of its box. The dipole is the whole cell's, and is positive where its positive end is on top. Numbers differ from state to state. Positions are those of the reacting atom, its ligands and their bonded neighbours, or of the atoms around a vacancy, with the vacuum along +z.", "each": [{"state": "the starting surface", "formula": "Sc₃₀F₉₀", "bonded_neighbours_Å": {"Sc30": "F115 1.83, F93 2.07, F106 2.07, F110 2.07, F92 2.07, F90 2.15"}, "bonds_that_tie_it_to_the_surface_Å": {"Sc30": [2.07, 2.07, 2.07, 2.07, 2.15]}, "bader_charges_e": {"Sc30": 2.25}, "gap_eV": {"r²SCAN+rVV10": 5.96, "HSE06-D3(BJ)": 7.66}, "band_edges_from_the_vacuum_eV": {"r²SCAN+rVV10": {"highest_filled": -10.08, "lowest_empty": -4.12}, "HSE06-D3(BJ)": {"highest_filled": -11.18, "lowest_empty": -3.52}}, "dipole_e_Å": 0.01, "positions_Å": "Sc30 0.02 -0.01 16.37; F90 0.09 -0.13 14.22; F92 -1.93 0.63 16.08; F93 -0.62 -1.97 16.28; F106 1.97 -0.67 16.30; F110 0.68 1.93 16.11; F115 -0.08 0.12 18.19"}, {"state": "the surface with 1 Cl on its Sc atom and 1 F fewer", "formula": "Sc₃₀ClF₈₉", "other_starts_relaxed_by_dft_lie_higher_by_eV": [0.06, 0.12, 0.15], "bonded_neighbours_Å": {"Sc30": "F92 2.02, F90 2.03, F93 2.03, F114 2.03, F106 2.11, Cl120 2.51"}, "bonds_that_tie_it_to_the_surface_Å": {"Sc30": [2.02, 2.03, 2.03, 2.03, 2.11]}, "ligands'_bonds_to_metal_atoms_Å": ["Cl: Cl120–Sc23 2.66, Cl120–Sc30 2.51"], "rise_from_its_starting_place_Å": -0.3, "bader_charges_e": {"Sc30": 2.25, "Cl120": -0.7}, "gap_eV": {"r²SCAN+rVV10": 4.98, "HSE06-D3(BJ)": 6.32}, "dipole_e_Å": 0.19}, {"state": "the surface with 2 Cl on its Sc atom and 2 F fewer", "formula": "Sc₃₀Cl₂F₈₈", "other_starts_relaxed_by_dft_lie_higher_by_eV": [0.21, 0.28, 0.4, 0.59], "bonded_neighbours_Å": {"Sc30": "F90 2.02, F92 2.02, F113 2.03, F93 2.04, Cl119 2.53, Cl120 2.54"}, "bonds_that_tie_it_to_the_surface_Å": {"Sc30": [2.02, 2.02, 2.03, 2.04]}, "ligands'_bonds_to_metal_atoms_Å": ["Cl: Cl119–Sc23 2.62, Cl119–Sc30 2.53", "Cl: Cl120–Sc27 2.65, Cl120–Sc30 2.54"], "rise_from_its_starting_place_Å": -0.28, "bader_charges_e": {"Sc30": 2.21, "Cl119": -0.7, "Cl120": -0.73, "sum over the ligands": -1.43}, "gap_eV": {"r²SCAN+rVV10": 4.95, "HSE06-D3(BJ)": 6.27}, "band_edges_from_the_vacuum_eV": {"r²SCAN+rVV10": {"highest_filled": -8.64, "lowest_empty": -3.69}, "HSE06-D3(BJ)": {"highest_filled": -9.33, "lowest_empty": -3.06}}, "dipole_e_Å": 0.41, "positions_Å": "Sc23 -3.63 1.25 15.92; Sc27 4.36 -1.45 15.85; Sc30 -0.23 0.11 16.09; F90 0.40 -0.17 14.20; F92 -1.87 0.64 15.04; F93 -0.82 -1.84 16.19; F113 0.55 1.99 16.15; Cl119 -1.96 0.67 17.85; Cl120 2.05 -0.69 16.90"}, {"state": "HCl", "formula": "HCl", "bonded_neighbours_Å": {"H1": "Cl2 1.28"}, "bader_charges_e": {"H1": 0.29, "Cl2": -0.29}}, {"state": "HF", "formula": "HF", "bonded_neighbours_Å": {"H1": "F2 0.92"}, "bader_charges_e": {"H1": 0.72, "F2": -0.72}}, {"state": "the surface without its Sc atom and 3 F", "formula": "Sc₂₉F₈₇", "other_starts_relaxed_by_dft_lie_higher_by_eV": [0.13, 0.51, 0.78], "bonded_neighbours_Å": {"F88": "Sc20 1.85", "F90": "Sc23 2.02, Sc24 2.17", "F111": "Sc27 1.95, Sc17 2.05", "Sc27": "F111 1.95, F102 2.03, F103 2.04, F97 2.08, F108 2.09, F96 2.12", "Sc21": "F63 1.96, F104 2.03, F92 2.07, F105 2.10, F107 2.10, F91 2.10", "Sc28": "F110 1.83, F106 2.11, F83 2.11, F103 2.11, F99 2.13, F104 2.16", "Sc24": "F72 1.96, F108 2.04, F98 2.06, F91 2.09, F97 2.09, F90 2.17", "Sc17": "F51 1.96, F81 2.00, F82 2.02, F80 2.03, F73 2.05, F111 2.05"}, "gap_eV": {"r²SCAN+rVV10": 5.52, "HSE06-D3(BJ)": 7.12}, "dipole_e_Å": 1.14, "positions_Å": "Sc17 3.83 -1.26 11.92; Sc21 11.31 -4.97 15.66; Sc24 7.96 -2.74 15.91; Sc27 4.99 -1.30 15.62; Sc28 2.59 -4.58 16.35; F88 0.06 -0.02 14.17; F90 8.70 -0.74 16.27; F111 3.99 -1.08 13.96"}, {"state": "ScFCl₂", "formula": "ScCl₂F", "bonded_neighbours_Å": {"Sc1": "F2 1.82, Cl3 2.29, Cl4 2.29"}, "bader_charges_e": {"Sc1": 2.04, "F2": -0.69, "Cl3": -0.68, "Cl4": -0.68}, "homo_lumo_gap_eV": {"r²SCAN+rVV10": 4.52, "HSE06-D3(BJ)": 5.47}, "positions_Å": "Sc1 8.08 7.54 8.06; F2 8.20 6.71 6.45; Cl3 6.51 6.81 9.56; Cl4 9.49 9.29 8.52"}, {"state": "ScF₃", "formula": "ScF₃", "bonded_neighbours_Å": {"Sc1": "F3 1.84, F4 1.84, F2 1.84"}, "bader_charges_e": {"Sc1": 2.16, "F4": -0.72}}, {"state": "SiCl₄", "formula": "SiCl₄", "bonded_neighbours_Å": {"Si1": "Cl3 2.02, Cl2 2.02, Cl5 2.02, Cl4 2.02"}, "bader_charges_e": {"Si1": 3.03, "Cl5": -0.76}}, {"state": "SiFCl₃", "formula": "SiCl₃F", "bonded_neighbours_Å": {"Si1": "F2 1.57, Cl3 2.01, Cl4 2.01, Cl5 2.01"}, "bader_charges_e": {"Si1": 3.14, "F2": -0.86, "Cl5": -0.76}}]}, "notes_on_the_results": {"doubts": ["In the surface without its Sc atom and 3 F, 3 atoms that lay over 6 Å from the site have moved by over 0.9 Å, so its energy includes a wider rearrangement, and may depend on the cell.", "Against the bulk crystal the vacancy costs 0.81 eV in r²SCAN+rVV10 but 1.38 in HSE06-D3(BJ), so its form may be peculiar to the former."]}, "run_times": ["r²SCAN+rVV10 relaxation in our DFT code, with the learned potential PET-MAD choosing the steps, 20 runs (116 to 120 atoms): 48 to 409 s each on 16 vCPUs (AMD EPYC, Intel Xeon).", "r²SCAN+rVV10 single point in our DFT code, with a search for lower electronic states, 20 runs (116 to 120 atoms): 88 to 465 s each on 16 vCPUs (AMD EPYC, Intel Xeon).", "search for low forms with the learned potential PET-MAD and D3(BJ), 7 runs (116 to 120 atoms): 842 to 8,216 s each on 16 vCPUs (AMD EPYC, Intel Xeon).", "search for low forms with the learned potential PET-MAD and D3(BJ) (120 atoms): 2,358 s on 32 vCPUs (AMD EPYC).", "rev-vdW-DF2 single point in our DFT code, with a search for lower electronic states, 5 runs (116 to 120 atoms): 53 to 139 s each on 16 vCPUs (AMD EPYC, Intel Xeon).", "RPBE single point in our DFT code, with a search for lower electronic states, 5 runs (116 to 120 atoms): 38 to 118 s each on 16 vCPUs (AMD EPYC, Intel Xeon).", "HSE06-D3(BJ) single point in our DFT code, with a search for lower electronic states (120 atoms): 24 s on one H100.", "ωB97M-V single point in our DFT code, with a search for lower electronic states, 2 runs (116 to 120 atoms): 48 to 54 s each on one H200.", "HSE06-D3(BJ) single point in our DFT code, with a search for lower electronic states, 3 runs (116 to 120 atoms): 559 to 1,107 s each on 16 vCPUs (Intel Xeon).", "ωB97M-V single point in our DFT code, with a search for lower electronic states, 3 runs (116 to 120 atoms): 2,511 to 4,051 s each on 16 vCPUs (Intel Xeon).", "search for a molecule's low forms with the learned potential OrbMol-v2, 6 runs (2 to 5 atoms): 9 to 18 s each on 8 vCPUs (AMD EPYC).", "r²SCAN+rVV10 relaxation of a molecule in our DFT code, with the learned potential OrbMol-v2 choosing the steps, 6 runs (2 to 5 atoms): 12 to 29 s each on 16 vCPUs (AMD EPYC, Intel Xeon).", "r²SCAN+rVV10 single point of a molecule in our DFT code, with a search for lower electronic states, 6 runs (2 to 5 atoms): 31 to 140 s each on 8 vCPUs (AMD EPYC, Intel Xeon).", "rev-vdW-DF2 single point of a molecule in our DFT code, with a search for lower electronic states, 6 runs (2 to 5 atoms): 18 to 88 s each on 8 vCPUs (AMD EPYC, Intel Xeon).", "RPBE single point of a molecule in our DFT code, with a search for lower electronic states, 6 runs (2 to 5 atoms): 9 to 41 s each on 8 vCPUs (AMD EPYC, Intel Xeon).", "HSE06-D3(BJ) single point of a molecule in our DFT code, with a search for lower electronic states, 6 runs (2 to 5 atoms): 17 to 78 s each on 8 vCPUs (AMD EPYC, Intel Xeon).", "ωB97M-V single point of a molecule in our DFT code, with a search for lower electronic states, 6 runs (2 to 5 atoms): 60 to 240 s each on 8 vCPUs (AMD EPYC, Intel Xeon).", "HSE06-D3(BJ) single point in our DFT code, with a search for lower electronic states (116 atoms): 19 s on one H200.", "r²SCAN+rVV10 single point of the bulk crystal in our DFT code, with a search for lower electronic states (4 atoms): 5 s on 16 vCPUs (AMD EPYC).", "rev-vdW-DF2 single point of the bulk crystal in our DFT code, with a search for lower electronic states (4 atoms): 4 s on 16 vCPUs (AMD EPYC).", "RPBE single point of the bulk crystal in our DFT code, with a search for lower electronic states (4 atoms): 5 s on 16 vCPUs (AMD EPYC).", "HSE06-D3(BJ) single point of the bulk crystal in our DFT code, with a search for lower electronic states (4 atoms): 13 s on one H200.", "ωB97M-V single point of the bulk crystal in our DFT code, with a search for lower electronic states (4 atoms): 16 s on one H200."]}